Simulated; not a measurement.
{"formula": "LaAgAl", "space_group": "Pnma", "property": "pair of antisites", "of": {"defect": "Ag and Al on each other's sites", "charge": 0}, "method": {"name": "r²SCAN supercell, relaxed in a fixed cell", "program": "dft", "known_error": "It wasn't checked against measurement; in our tests larger cells changed it by up to 0.52 eV, and may change it by more where the two atoms aren't neighbours or leave their sites."}, "notes": ["Two nearby atoms of unlike elements, from among Ag, Al and La, were exchanged in a supercell of 48 atoms that repeats every 10.9 Å, and all atoms were relaxed in the fixed cell."], "caution": "Some of these results are doubtful; see the notes after them.", "values": {"energy_to_exchange_two_nearby_atoms_eV": -0.13}, "structure": {"cell": {"a": 7.851, "b": 4.798, "c": 7.585}, "sites": [["La", "4c", 0.0141, 0.25, 0.1895], ["Ag", "4c", 0.3202, 0.25, 0.915], ["Al", "4c", 0.182, 0.25, 0.591]], "relaxed_in": "r²SCAN", "starting_structure": "a calculated one from the Alexandria database"}, "ground_state": {"method": "r²SCAN", "program": "dft", "energy_above_hull_meV_per_atom": 38, "magnetic_order": "none"}, "notes_on_the_results": {"notes": ["The cheapest pair is Ag–Al (2.69 Å), whose exchange takes −0.13 eV. Since that is below zero, the crystal is lower with some atoms exchanged than in this order.", "The mean distance to the atoms that were nearest to each site goes from 2.75 to 2.74 Å with Al on Ag's site (1 Ag and 3 Al) and from 2.75 to 2.87 Å with Ag on Al's site (1 Al and 3 Ag, which end at 2.71 to 3.05 Å).", "A learned potential (PET-OMat) gave DFT its first guesses, and found no other low minimum by pushing the atoms around this pair, leaving aside any in which it goes back. Also relaxed: Ag–Al (2.75 Å), 0.01 eV higher; Ag–Al (2.84 Å), 0.09 eV higher. Further pairs were relaxed only with that potential, which puts Al–La (3.30 Å), Ag–La (3.22 Å), Al–La (3.32 Å) and 5 more higher, though it can misrank them.", "The remaining notes are on the crystal's structure and ground state.", "The crystal lies 38 meV per atom above another structure of this formula, one built by analogy with a form of LaAuAl, in space group Imm2."]}, "run_times": {"this_property": ["The learned potential PET-OMat, relaxations of a supercell with an antisite pair (48 atoms, 11 defect positions): 45 s on 16 vCPUs (AMD EPYC).", "r²SCAN relaxation in a fixed cell, 4 runs (48 atoms, 16 k-points): from 22 s to 73 s (both of those: 4 steps) on 16 vCPUs, summing to 2.7 min.", "r²SCAN single point, 10 runs: from 18 s (12 atoms, 512 k-points) to 5.0 min (48 atoms, 16 k-points, spin-polarised) on 16 vCPUs, summing to 23 min.", "r²SCAN single point (12 atoms, 64 k-points): 21 s on 4 vCPUs (Intel Xeon).", "Together these used 7.1 vCPU-hours.", "Its runs, timed or not, include those on the perfect crystal."]}}